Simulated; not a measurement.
{"material": "amorphous Sn₆₇Ga₂₇Zn₆ oxide", "family": "amorphous oxide semiconductors", "design": {"base": "Sn", "second": "Ga", "second_percent": 27, "third": "Zn", "third_percent": 6, "fourth": null, "fourth_percent": 0}, "nominal_atomic_percent": {"Ga": 9.63, "O": 64.35, "Sn": 23.89, "Zn": 2.14}, "method": "One cell of this glass, which learned potentials quenched from the melt and DFT then relaxed. One cell's values scatter about the glass's. Springs kept the hot anions from pairing. So fast a quench leaves more disorder than a real glass has, and the composition may really crystallise or unmix. VASP then calculated the cells in r²SCAN+rVV10 at one k-point, without spin. A cell counts as relaxed if no force is over 0.15 eV/Å. A learned potential proposes how the ions follow a strain or a field, and directions in which it slides are pinned. That can leave one cell's modulus a fifth too high. The moduli are Voigt's averages, an upper bound. Neighbours are counted within 1.32 times the cation's usual distance to its three nearest anions, and their means are over the cations. The mean bond length averages each kind of bond's median. The formation energy is from the elements' crystals and molecules, whose runs had their own cutoff and k-meshes, with no correction. The electrons' responses are plain r²SCAN's. The spectrum is of independent electrons on a finer mesh, with the empty bands raised by HSE06's shift. Tauc's line is fitted where α is 30,000 to 200,000 per cm, and no gap is given where it ends well below the cells' lowest transitions. The index is at 633 nm, from ε∞ in a finite field, with that spectrum's dispersion.", "check_against_measurements": {"summary": "Against measurements on dense films and bulk glasses of oxides and oxynitrides, this method's mean error, and its root-mean-square error in a change, were: density 1% low and 5% (45 cases); Young's modulus 18% low and 21% (29 cases); index 1% high and 3% (34 cases); dielectric constant κ 3% low and 37% (76 cases); Tauc gap 13% low and 23% (31 cases, and 1 with no value). Over amorphous materials of all sorts, they were 1% high and 2% for 50 bond lengths, and 1% high and 13% for 53 coordination numbers. No formation energy or thermal conductivity was compared.", "properties": {"density": {"bar": "met", "least_change_taken_as_resolved": "12%"}, "Young's modulus": {"bar": "missed, with an error in a change of 21% (23% among films), against a bar of 11% and 64% for predicting no change", "least_change_taken_as_resolved": "26%"}, "refractive index": {"bar": "missed, with an error in a change of 4.1% among films, against a bar of 3.5% and 19% for predicting no change", "least_change_taken_as_resolved": "7%"}, "dielectric constant κ": {"bar": "missed, with an error in a change of 37% (45% among films), against a bar of 15% and 90% for predicting no change", "least_change_taken_as_resolved": "57%"}, "mean bond length": {"bar": "missed, with an error in a change of 2.7% among films, against a bar of 2% and 22% for predicting no change", "least_change_taken_as_resolved": "4%"}, "mean coordination number": {"bar": "missed, with an error in a change of 13% (15% among films), against a bar of 10% and 69% for predicting no change", "least_change_taken_as_resolved": "17%"}}}, "atoms_in_the_cell": {"Ga": 8, "O": 63, "Sn": 24, "Zn": 3}, "density_g_per_cm3": 6.059, "youngs_modulus_gpa": 117.75, "mean_coordination": 5.543, "mean_bond_length_angstrom": 2.026, "formation_energy_ev_per_atom": -1.772, "bulk_modulus_gpa": 108.569, "shear_modulus_gpa": 44.628, "failures": [], "structure_from_the_learned_potential": {"cubic_cell_side_angstrom": 10.832, "positions_angstrom": {"Ga": [[6.366, 4.746, 3.452], [1.099, 4.632, 2.931], [0.475, 1.155, 2.555], [8.711, 8.481, 4.383], [5.321, 10.183, 0.065], [2.767, 3.147, 5.591], [3.63, 0.847, 7.867], [9.097, 4.457, 5.081]], "O": [[7.795, 3.694, 4.037], [6.698, 4.958, 8.066], [4.939, 10.803, 9.08], [0.545, 4.741, 7.044], [9.451, 10.506, 9.42], [10.819, 4.412, 1.343], [5.494, 3.43, 2.459], [6.117, 5.812, 5.201], [0.232, 0.597, 4.419], [9.549, 2.928, 5.955], [0.17, 9.082, 7.187], [5.638, 2.094, 7.278], [9.747, 2.13, 2.998], [8.326, 2.444, 8.73], [1.981, 3.374, 3.99], [3.613, 6.757, 0.607], [2.191, 10.462, 7.917], [7.365, 8.209, 2.991], [1.072, 1.839, 0.733], [10.417, 10.783, 1.353], [0.713, 7.214, 0.764], [5.322, 6.165, 2.752], [6.62, 0.657, 0.128], [2.067, 7.132, 7.063], [1.073, 9.505, 10.349], [1.638, 4.626, 9.85], [2.369, 1.584, 6.43], [1.772, 8.974, 2.381], [4.021, 5.409, 8.997], [6.355, 5.814, 10.68], [8.586, 8.548, 0.439], [4.559, 10.685, 6.398], [0.422, 6.893, 8.946], [7.104, 8.197, 5.574], [7.264, 10.56, 7.707], [10.128, 8.47, 3.105], [9.088, 9.942, 5.443], [2.303, 0.961, 2.92], [3.332, 8.324, 9.502], [5.678, 7.639, 8.004], [8.706, 7.772, 7.727], [7.998, 3.237, 0.701], [10.244, 4.84, 3.737], [5.944, 8.412, 0.086], [7.315, 1.002, 4.638], [4.134, 8.449, 3.94], [1.946, 6.252, 3.377], [1.982, 9.455, 4.934], [2.68, 4.076, 1.703], [10.337, 7.326, 5.227], [3.448, 4.336, 6.8], [6.04, 3.088, 9.759], [4.01, 1.986, 0.807], [4.427, 2.82, 4.788], [10.191, 0.805, 6.956], [8.764, 5.572, 6.444], [4.79, 0.626, 3.474], [0.674, 2.065, 9.048], [3.855, 9.879, 1.164], [3.446, 2.508, 8.897], [7.815, 5.6, 2.43], [9.703, 4.515, 9.039], [8.835, 5.925, 10.831]], "Sn": [[1.666, 8.599, 8.44], [6.757, 1.215, 8.985], [2.214, 5.376, 8.013], [9.116, 9.826, 7.554], [5.536, 1.22, 5.31], [0.109, 0.589, 10.279], [3.722, 2.479, 2.794], [9.22, 1.183, 4.907], [4.942, 6.996, 9.849], [7.066, 6.614, 6.909], [5.818, 7.552, 4.112], [7.769, 4.374, 9.841], [10.332, 8.81, 1.146], [2.51, 2.959, 10.699], [10.126, 2.874, 7.875], [2.55, 8.403, 0.601], [4.968, 3.805, 8.162], [3.34, 10.095, 3.236], [7.425, 7.098, 1.098], [9.025, 3.928, 2.262], [1.109, 10.826, 6.163], [10.361, 6.653, 7.107], [10.773, 5.599, 10.524], [1.04, 7.895, 4.035]], "Zn": [[6.089, 2.44, 0.896], [3.568, 5.773, 2.216], [5.602, 9.492, 7.532]]}}, "structure_relaxed_by_dft": {"cubic_cell_side_angstrom": 10.812, "positions_angstrom": {"Ga": [[6.342, 4.733, 3.456], [1.089, 4.629, 2.913], [0.485, 1.161, 2.56], [8.698, 8.469, 4.369], [5.314, 10.178, 0.077], [2.729, 3.163, 5.565], [3.614, 0.856, 7.854], [9.08, 4.46, 5.064]], "O": [[7.776, 3.674, 4.03], [6.686, 4.956, 8.051], [4.928, 10.794, 9.069], [0.564, 4.727, 7.017], [9.417, 10.499, 9.41], [10.807, 4.384, 1.322], [5.479, 3.429, 2.436], [6.098, 5.797, 5.2], [0.234, 0.584, 4.409], [9.565, 2.926, 5.928], [0.162, 9.055, 7.186], [5.649, 2.107, 7.244], [9.73, 2.138, 2.99], [8.329, 2.441, 8.709], [1.921, 3.34, 3.968], [3.599, 6.738, 0.606], [2.176, 10.452, 7.919], [7.348, 8.202, 2.98], [1.079, 1.83, 0.738], [10.384, 10.765, 1.367], [0.722, 7.197, 0.764], [5.314, 6.171, 2.741], [6.638, 0.653, 0.137], [2.105, 7.132, 7.049], [1.07, 9.498, 10.333], [1.64, 4.62, 9.822], [2.353, 1.594, 6.417], [1.779, 8.95, 2.396], [4.022, 5.392, 8.989], [6.347, 5.794, 10.664], [8.574, 8.53, 0.423], [4.53, 10.677, 6.384], [0.434, 6.883, 8.931], [7.092, 8.186, 5.571], [7.239, 10.536, 7.685], [10.118, 8.416, 3.094], [9.073, 9.931, 5.431], [2.314, 0.952, 2.925], [3.333, 8.32, 9.492], [5.653, 7.62, 7.992], [8.678, 7.753, 7.74], [8.001, 3.226, 0.684], [10.214, 4.877, 3.712], [5.937, 8.394, 0.093], [7.302, 1.005, 4.653], [4.135, 8.446, 3.992], [1.962, 6.232, 3.39], [1.98, 9.438, 4.946], [2.68, 4.063, 1.693], [10.325, 7.307, 5.236], [3.459, 4.346, 6.765], [6.029, 3.079, 9.735], [3.995, 1.959, 0.787], [4.398, 2.819, 4.76], [10.175, 0.805, 6.961], [8.735, 5.562, 6.44], [4.805, 0.611, 3.463], [0.68, 2.069, 9.045], [3.857, 9.845, 1.188], [3.436, 2.52, 8.866], [7.797, 5.593, 2.428], [9.684, 4.528, 9.002], [8.828, 5.905, 0.022]], "Sn": [[1.673, 8.587, 8.425], [6.764, 1.21, 8.97], [2.226, 5.374, 7.989], [9.093, 9.806, 7.542], [5.515, 1.228, 5.298], [0.099, 0.59, 10.272], [3.718, 2.466, 2.774], [9.209, 1.189, 4.885], [4.932, 6.98, 9.841], [7.047, 6.609, 6.903], [5.81, 7.537, 4.11], [7.753, 4.371, 9.82], [10.314, 8.795, 1.145], [2.503, 2.958, 10.671], [10.126, 2.879, 7.851], [2.543, 8.387, 0.609], [4.965, 3.798, 8.135], [3.338, 10.072, 3.249], [7.408, 7.088, 1.097], [9.008, 3.93, 2.25], [1.101, 0.0, 6.159], [10.329, 6.636, 7.11], [10.761, 5.593, 10.502], [1.048, 7.871, 4.047]], "Zn": [[6.089, 2.428, 0.895], [3.569, 5.747, 2.214], [5.566, 9.472, 7.522]]}}, "run_times": ["melt and quench on the learned potential PET-MAD-S 1.6 (with VASP's single points, to correct its pressure), 6 runs (98 to 104 atoms): 3,215 to 6,920 s each on 16 vCPUs (AMD EPYC).", "r²SCAN+rVV10 relaxation in VASP, 6 runs (98 to 104 atoms): 933 to 5,829 s each on 16 vCPUs (AMD EPYC, Intel Xeon).", "r²SCAN response to a field in VASP, 4 runs (101 to 104 atoms): 2,987 to 4,211 s each on 16 vCPUs (AMD EPYC).", "r²SCAN+rVV10 force constants in VASP, 4 runs (101 to 104 atoms): 1,390 to 3,006 s each on 16 vCPUs (AMD EPYC, Intel Xeon).", "r²SCAN+rVV10 elastic constants in VASP, 6 runs (98 to 104 atoms): 2,126 to 3,403 s each on 16 vCPUs (AMD EPYC, Intel Xeon).", "HSE06 levels in VASP, 4 runs (101 to 104 atoms): 295 to 414 s each on 16 vCPUs (AMD EPYC).", "r²SCAN optical spectrum in VASP, 4 runs (101 to 104 atoms): 1,985 to 3,152 s each on 16 vCPUs (AMD EPYC)."]}